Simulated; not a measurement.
{"fragment": "CH3CHI", "formula": "C2H4I", "covered_by": "I*, 6 in the cell, or 5.3 a nm²", "face": "Mo(110)", "about": "Part of a network of reactions for the thermal atomic layer deposition of Mo on itself. The slab was cut from the crystal at rev-vdW-DF2's lattice (a = 3.149 Å), and is 6.7 Å thick, with its lowest 50% of atoms held. In rev-vdW-DF2's tests of this slab with Cl, CO and an adatom, a finer k-mesh than the energies' moved an energy of adsorption by up to 0.03 eV (1.5%), a wider cell (where the site was the same) by 0.02 eV (0.8%), and more held layers by 0.02 eV (0.9%), where the percentages are of those energies' mean size. ", "method": "Plane-wave PAW DFT in our DFT code. rev-vdW-DF2 made the structures and vibrations, from starts that learned potentials proposed, and r²SCAN+rVV10, optB88-vdW and RPBE are single points on those structures. optB88-vdW is close kin to rev-vdW-DF2, so their agreement shows little. RPBE has no dispersion, so it binds large fragments too weakly, to the slab and to each other. A star marks what is adsorbed. Energies are electronic, with no zero-point energy unless they say so. PET-MAD ran with D3 dispersion. The slab is Mo64, with its lowest 32 atoms held, in a cell of 1.12 nm² by 25 Å, with a dipole correction. Its k-mesh is 2×2 shifted for structures and 3×3 for energies, which are extrapolated from a Gaussian smearing of 0.2 eV. Each energy had a search for lower electronic states. rev-vdW-DF2's also tested for a magnet, and the other methods have spin only where it found one. In a bond or a structure the slab's atoms are marked (s) and the layer's (l), and z is from the slab's highest atom under the layer alone. Atoms count as bonded within 1.22 times the sum of their covalent radii plus 0.1 Å, and hollows of different stacking aren't told apart. Wavenumbers are with the slab held still, so by the reduced mass the stretch of a bond to one of its atoms is too low, by up to about half where that atom is much the lighter. The layer is held still too, so the stretch of a heavy atom's bond to one of its light atoms can be several times too low. The layer's copies are spectators, and whatever the equation names is added to them. Every structure has that same count, which stay whole on the slab but are arranged anew, and its energy is taken against the layer alone, as its own search arranged it, which needn't be the lowest way. What is added can squeeze the spectators into the rest of a small cell, which can cost more than on a wide face at this coverage. Only a metal atom that is added, bare or in a complex, may bond to spectators, and not if one of its ligands is their like. Any other bond to one counts as another species, and so as another step. Whether such a layer would form, or last at a process's temperature, isn't tested here.", "the_layer_alone_in_rev-vdW-DF2": {"copies_by_their_bonds": {"I to 3 Mo": 6}}, "known_errors": ["Against 9 binding energies of H, O and small molecules on Ru, Rh and Ir, derived from measurements, the mean absolute error was 0.33 eV (29% of the mean size) in rev-vdW-DF2, 0.49 (43%) in r²SCAN+rVV10, 0.33 (29%) in optB88-vdW and 0.29 (25%) in RPBE. In rev-vdW-DF2, all of them were too strong. RPBE's error is mostly that of NH₃ and two alkanes, which it binds too weakly or not at all. In rev-vdW-DF2, 7 differences between them of over 0.2 eV (0.61 on average) were 25% off, and 100% had the right sign. So rev-vdW-DF2 missed our pass mark (0.2 eV and 25%, with differences under 50% off and 85% right in sign). Trends between faces are barely tested. No measured case had a halogen, a precursor or a large ligand, or was on Mo or a compound.", "That check is of clean faces. Among spectators only two values were checked, water's binding among O on Ru and CO's barrier to burning among O on Rh (with 0.44 of a layer, against the measured 0.5), and the mean absolute error was 0.18 eV (20% of the mean size) in rev-vdW-DF2, 0.33 (37%) in r²SCAN+rVV10, 0.18 (21%) in optB88-vdW and 0.27 (30%) in RPBE. These are too few for a pass.", "A lower arrangement may exist. A fragment that is no step's reactant has seldom had such a start.", "Of 161 random states and tops on covered faces, a search twice as long from another seed found one lower by over 0.1 eV for 29 (18%), by 1.12 eV at most, and only a higher one for 25. It found one for 1 of the 2 that had none.", "In 14 random cases with no spin in the narrower cells, VASP's r²SCAN+rVV10 gave the saddles' heights over their two ends within 0.008 eV of this program's on average (1.0% of their mean size), and 0.04 eV at worst."], "search": "The learned potential PET-MAD relaxed 56 starts, and then 32 changes to the lowest. Some were set aside, as it broke up (42 starts); it bonded to a spectator (8 starts). Another learned potential relaxed the lowest again. DFT relaxed 2 of the proposed structures.", "reaction": "2 CH4(g) + HI(g) → CH3CHI* + 2.5 H2(g)", "its_energy_eV": {"covered": {"rev-vdW-DF2": 1.54, "r²SCAN+rVV10": 1.66, "optB88-vdW": 1.55, "RPBE": 3.26, "range": "1.72 eV, 86% of their mean size (0.12 eV without RPBE)", "signs": "agree"}}, "in_rev-vdW-DF2": {"bonded": "C to 1 Mo; I to 2 Mo", "bonds_to_the_slab_Å": {"C5–Mo(s)": [2.23], "I7–Mo(s)": [2.77, 3.4]}, "own_bonds_Å": {"C1–H2": 1.1, "C1–H3": 1.1, "C1–H4": 1.1, "C1–C5": 1.51, "C5–H6": 1.1, "C5–I7": 2.28}, "bader_charge_e": -0.43, "bader_charges_e": {"C1": 0.03, "H2": -0.01, "H3": -0.0, "H4": 0.01, "C5": -0.41, "H6": 0.02, "I7": -0.06}, "work_function_eV": {"the_layer_alone": 4.17, "with_it": 4.05}, "wavenumbers_cm-1": "45 53 103 148 211 233 324 351 372 878 916 973 1046 1204 1339 1419 1434 2906 2956 2979 3014", "to_the_nearest_spectators_Å": ["H6–I(l) 2.59", "H3–I(l) 2.83", "H4–I(l) 3.16"], "structure_Å": "C1 0.00 0.00 3.52; H2 -0.55 0.05 4.47; H3 0.84 0.71 3.56; H4 0.42 -1.02 3.43; C5 -0.91 0.25 2.33; H6 -1.87 -0.25 2.54; I7 -1.63 2.40 2.65; Mo(s) -0.79 0.29 0.11; Mo(s) -1.78 2.86 -0.08; I(l) -4.26 -1.21 2.23; I(l) 3.08 -0.37 2.21; I(l) -1.28 -3.41 2.27"}, "notes": ["On the clean face it relaxed to CH3CH* + I*."], "run_times": ["a search for a fragment's layers with the learned potential PET-MAD (74 atoms): 528 s on 16 vCPUs (AMD EPYC).", "anneals by molecular dynamics, and relaxations with a learned potential, and not DFT (70 atoms): 91 s on one shared H100.", "relaxations with a learned potential, and not DFT, 2 runs (70 to 77 atoms): 1 s each on one shared H100.", "rev-vdW-DF2 relaxation of a slab in our DFT code, 7 runs (70 to 77 atoms): 46 to 257 s each on 16 vCPUs (AMD EPYC, Intel Xeon).", "rev-vdW-DF2 single point on a slab in our DFT code, with a search for lower electronic states, 4 runs (70 to 77 atoms): 30 to 687 s each on 16 vCPUs (AMD EPYC, Intel Xeon).", "a search for a fragment's poses with the learned potential PET-MAD (71 atoms): 252 s on 16 vCPUs (AMD EPYC).", "a search for a fragment's poses among spectators with the learned potential PET-MAD (77 atoms): 357 s on 16 vCPUs (AMD EPYC).", "r²SCAN+rVV10 single point on a slab in our DFT code, with a search for lower electronic states, 2 runs (70 to 77 atoms): 268 to 316 s each on 16 vCPUs (AMD EPYC).", "optB88-vdW single point on a slab in our DFT code, with a search for lower electronic states, 2 runs (70 to 77 atoms): 62 to 159 s each on 16 vCPUs (AMD EPYC, Intel Xeon).", "RPBE single point on a slab in our DFT code, with a search for lower electronic states, 2 runs (70 to 77 atoms): 58 to 83 s each on 16 vCPUs (AMD EPYC).", "rev-vdW-DF2 force constants of an adsorbate by finite differences in our DFT code, 2 runs (77 atoms): 481 to 895 s each on 16 vCPUs (Intel Xeon)."]}